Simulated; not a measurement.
{"formula": "Na4DyPu3S8", "space_group": "R-3m", "property": "effective masses", "method": {"name": "r²SCAN without spin–orbit coupling or phonons, as the bare bands' conductivity masses, averaged over each edge's carriers at 300 K", "program": "Our DFT code and BoltzTraP2 26.3.1"}, "notes": ["A carrier's mass is the harmonic mean over directions.", "The distance to the next band is the least at one k-point, among the states within 0.1 eV of the edge.", "A density-of-states mass is that of one band with both spins which would hold as many carriers.", "Real 4f levels, which are left out, can lie within the gap, and then take the place of a band edge.", "Spin–orbit coupling splits a degenerate valence top, and can make the holes' density-of-states mass lighter.", "The moments are held in their order, which a real crystal may have lost at 300 K. Another order, even of nearly the same energy, can halve or double a heavy mass.", "Values are capped at 50 mₑ. A heavier mass is only rough, and the interpolation's noise can make it far too light.", "The calculated cell is nearly 4 copies of a smaller one. That folds the bands, so the next band can be the same one, brought from another wavevector.", "In reality an actinide's 5f bands are much changed by spin–orbit coupling and by correlation, which are left out, so the figures for any edge that is made of them are only a rough guide.", "The remaining notes are on the crystal's structure and ground state.", "Dy is calculated as trivalent, with its 4f electrons held in the core, so their moment and levels are left out. Its PAW file is pslibrary's, regenerated with an added f projector that was set by agreement with VASP.", "A partly filled 5f shell has several states in r²SCAN, and a calculation can end in one that is up to 0.1 eV per atom above the lowest, with another gap and another ranking of the magnetic orders.", "r²SCAN puts the filled 5f levels of plutonium too high and the empty ones too low, so the real gap may be much wider than r²SCAN's.", "With spin–orbit coupling a gap in r²SCAN is usually too narrow, so it needn't be nearer the real one than the gap without.", "The ground state's values with spin–orbit coupling are our DFT code's without it, plus the changes that VASP finds in r²SCAN, since our DFT code can't add it with our PAW files that hold 4f electrons in the core.", "r²SCAN can choose the wrong magnetic order, or give one to a crystal that really has none."], "caution": "Some of these results are doubtful; see the notes after them.", "structure": {"cell": {"a": 8.115, "c": 19.794}, "sites": [["Na", "3a", 0, 0, 0], ["Na", "9e", 0.5, 0, 0], ["Dy", "3b", 0, 0, 0.5], ["Pu", "9d", 0.5, 0, 0.5], ["S", "6c", 0, 0, 0.2441], ["S", "18h", 0.1641, 0.8359, 0.5765]], "relaxed_in": "r²SCAN", "starting_structure": "a calculated one from the Alexandria database"}, "values": {"electron_mass_mₑ": 8.3, "electron_masses_by_direction_mₑ": {"in the ab plane": 5.8, "along c": "over 50"}, "electron_density_of_states_mass_mₑ": 17, "effective_density_of_conduction_states_at_300_K_per_cm3": 1.7e+21, "distance_to_the_next_conduction_band_of_its_spin_eV": 0.0, "distance_to_the_conduction_bottom_of_the_other_spin_eV": 0.84, "hole_mass_mₑ": 48, "hole_masses_by_direction_mₑ": {"in the ab plane": 33, "along c": "over 50"}, "hole_density_of_states_mass_mₑ": 16, "effective_density_of_valence_states_at_300_K_per_cm3": 1.7e+21, "distance_to_the_next_valence_band_of_its_spin_eV": 0.0, "distance_to_the_valence_top_of_the_other_spin_eV": 1.79}, "ground_state": {"method": "r²SCAN", "program": "our DFT code", "energy_above_hull_meV_per_atom": 0, "magnetic_order_without_4f_moments": "ferromagnetic", "kind_of_order_is_decided_in_this_method": false}, "notes_on_the_results": {"notes": ["Electrons: 5.81 mₑ in the ab plane and 58 along c, with a harmonic mean of 8.30. Their density-of-states mass, that of one band with both spins which would hold as many carriers as all their valleys do, is 16.7 mₑ. At the edge's own wavevector, the next band of its spin lies 0.03 eV higher. Among the states within 0.1 eV of the edge, that vertical distance falls to zero. The other spin's edge lies about 0.84 eV higher.", "Holes: 33.1 mₑ in the ab plane and 490 along c, with a harmonic mean of 48.1. Their density-of-states mass, that of one band with both spins which would hold as many carriers as all their valleys do, is 16.4 mₑ. Two bands of one spin meet at the edge, to within 5 meV. The other spin's edge lies about 1.79 eV lower.", "The gap of these bands, 0.77 eV, is well under HSE06's, 2.32, so their edges may be other states than the real ones, or have other shapes.", "The remaining notes are on the crystal's structure and ground state.", "The ground state's moments on plutonium are the spins alone, without the orbital moments that spin–orbit coupling brings. The real moments on plutonium, and their order, may be quite different, or they may vanish.", "The magnetic order is undecided, since the lowest states are too close to rank with confidence.", "The ground state's band edges weren't searched for again with spin–orbit coupling, so its gap with that may be too wide."], "on_the_method": {"known_error": "We have no test on magnets or on bands as narrow as its electrons' and holes', whose masses depend strongly on the functional, and whose real carriers often hop as small polarons."}}, "run_times": {"this_property": ["Our DFT code, r²SCAN single point with band energies, 6 runs (16 atoms, 128 k-points, spin-polarised): from 24 s (bands at 19 k-points) to 3.2 min (bands at 320 k-points) on 16 vCPUs (Intel Xeon), summing to 11 min.", "BoltzTraP2, band interpolation and Boltzmann transport (16 atoms, 16 bands, 396 irreducible k-points): 11 s on 4 vCPUs (Intel Xeon).", "Together these used 2.8 vCPU-hours."]}}